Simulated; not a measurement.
{"formula": "Rb5AuO2Te", "space_group": "P4/mmm", "property": "refractive index and optical absorption", "method": {"name": "r²SCAN+rVV10 by independent particles, moved to HSE06's gap, without excitons, local fields, phonons or spin–orbit coupling", "program": "dft", "known_error": "In our tests on 54 crystals with direct gaps over 1.2 eV, it missed the refractive index measured below the gap by 3% on average, while Abbe numbers were about a quarter too high, and absorption near the edge was often only half the measured."}, "notes": ["If p, d or f levels of Au and Te form a band edge, spin–orbit coupling mixes them, which can brighten a weak or forbidden transition, though not one that parity forbids, and can shrink the spread between polarisations.", "The onsets share the error of HSE06's gap. In our tests on 150 semiconductors to which it gave 1 to 4 eV, HSE06 missed the measured gap by 0.3 eV on average, and was up to about 1 eV too narrow in ionic ones.", "The remaining notes are on the crystal's structure and ground state.", "In our tests on compounds of Rh, Ir, Pd, Pt or Au with oxygen or a halogen, the gap in r²SCAN+rVV10 was typically 30 to 50% narrower than HSE06's, which may itself be too wide.", "With spin–orbit coupling a gap in r²SCAN+rVV10 is usually too narrow, so it needn't be nearer the real one than the gap without."], "structure": {"cell": {"a": 5.616, "c": 9.444}, "sites": [["Rb", "1a", 0, 0, 0], ["Rb", "4i", 0, 0.5, 0.2647], ["Au", "1b", 0, 0, 0.5], ["O", "2g", 0, 0, 0.2882], ["Te", "1c", 0.5, 0.5, 0]], "relaxed_in": "r²SCAN+rVV10", "starting_structure": "a calculated one from the Alexandria database"}, "values": {"refractive_index_at_long_wavelengths": 1.82, "electronic_permittivity": 3.32, "refractive_index_at_589_nm": 1.89, "refractive_index_at_589_nm_by_polarisation": {"across c": 1.84, "along c": 1.99}, "birefringence_at_long_wavelengths": 0.111, "birefringence_at_589_nm": 0.151, "abbe_number": null, "onset_of_direct_absorption_at_1_per_μm_eV": 2.86, "onset_above_band_gap_eV": 0.53, "onset_of_direct_absorption_at_10_per_μm_eV": 3.88, "direct_absorption_at_589_nm_per_μm": 0, "efficiency_of_an_ideal_solar_cell_0.5_μm_thick_by_direct_absorption_percent": 4.5}, "ground_state": {"method": "r²SCAN+rVV10", "program": "dft", "energy_above_hull_meV_per_atom": 0, "magnetic_order": "none"}, "notes_on_the_results": {"notes": ["Every transition is moved up by 1.11 eV, which makes the least direct gap 2.42 eV, as in HSE06. The band gap in HSE06 is 2.33 eV, and without phonons nothing is absorbed between the two.", "The transition across r²SCAN+rVV10's least direct gap, at X, is forbidden or nearly so: its Kane energy 2|p|²/m is under 0.01 eV. The first transition at that point whose mean Kane energy is 1 eV or more lies 2.62 eV higher.", "Direct absorption that is under 1 per μm, but can still matter in a thick piece, begins at the least direct gap of 2.42 eV.", "Some polarisation reaches 1 per μm at 2.82 eV, and at 3.55 eV all of them do, a spread of 0.73 eV. By axis, it is first reached at 3.40 eV across c and 2.82 eV along c. In between, the strongest absorption falls back to 0.70 per μm, at 3.39 eV.", "Up to 9 eV, the mean ε₂, smoothed by 0.1 eV, has peaks of 0.30 at 3.0 eV, 1.7 at 4.0 eV and 4.4 at 6.5 eV.", "The mean index rises by 0.0697 from 656 to 486 nm, for an Abbe number of 12.8, which doesn't count, since the crystal absorbs at or near those wavelengths.", "Sunlight (AM1.5G) offers 8.5 mA/cm² above the band gap of 2.33 eV, of which a film 500 nm thick on a mirror, with no reflection at its front, absorbs 2.5 by direct transitions. With only the radiative loss of a perfect absorber with that gap, a film's efficiency would be 4.5%.", "Spin–orbit coupling, which is left out, narrows the band gap by 0.12 eV, but hardly changes the least direct one."]}, "run_times": {"this_property": ["HSE06 single point with band energies (9 atoms, 75 k-points, bands at 4 k-points): 17 s on 16 vCPUs (Intel Xeon).", "r²SCAN+rVV10 single point with independent-particle optics (9 atoms, 75 k-points, 98 bands, k·p interpolation between the k-points): 41 s on 4 vCPUs (Intel Xeon).", "r²SCAN+rVV10 single point with independent-particle optics (9 atoms, 75 k-points, 1 k-point for the optics, 16 empty bands): 30 s on 4 vCPUs (Intel Xeon).", "Together these used 9.3 vCPU-minutes."]}}